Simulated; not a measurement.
{"formula": "BaTaF7", "space_group": "P2_1/m", "property": "relaxed structure and formation energy", "method": {"name": "r²SCAN", "program": "dft", "known_error": "On oxides and halides in our tests, it missed measured formation enthalpies by 0.07 eV per atom and volumes by 1% on average. Its competing phases and elements may have used one too. Put on one zero, their energies agreed within 0.13 meV per atom in nine of ten, but about one magnetic run in fifty ended in another state."}, "notes": ["A learned potential took the relaxation's first steps, and DFT finished it. No distortion of lower symmetry was looked for, except any that an order of spins or orbitals brings, so the crystal may be unstable against one.", "The values with spin–orbit coupling rest on a further run, with no atom moved. All the others leave it out.", "The hull is built from a list of measured and predicted phases of these elements, in the same method. Most of those were relaxed by a learned potential and then loosely by DFT, which in a few left the potential's cell as it was.", "In our tests the cohesive energies of 22 transition metals missed by 0.4 eV per atom on average, and a compound carries its elements' errors in proportion.", "A label such as F1 counts that element's sites, in the structure's order.", "The formation energy is relative to bcc Ba, bcc Ta and F₂ molecules.", "The gap of a halide in r²SCAN is typically 25 to 35% too narrow, by our tests."], "values": {"formation_energy_eV_per_atom": -3.843, "energy_above_hull_meV_per_atom": 7, "cohesive_energy_eV_per_atom": 5.64, "band_gap_eV": 6.38, "gap_is_direct": false, "least_direct_gap_eV": 6.45, "density_g_per_cm3": 5.72, "volume_Å3_per_atom": 14.55, "magnetic_order": "none", "formation_energy_with_spin_orbit_eV_per_atom": -3.841, "band_gap_with_spin_orbit_eV": 6.35, "least_direct_gap_with_spin_orbit_eV": 6.41, "dimensions_of_bonding": 3, "is_polar": false, "nearest_neighbours_Å": {"Ta–F": 1.92, "Ba–F": 2.67}, "neighbours": {"Ba": "10 F at 2.67 to 3.00 Å [1 more F at 3.60 Å]", "Ta": "7 F at 1.92 to 2.01 Å", "F1, F3 and F5": "1 Ta at 1.92 to 1.96 Å and 1 Ba at 2.67 to 2.73 Å", "F2 and F4": "1 Ta at 1.99 to 2.01 Å and 2 Ba at 2.75 to 3.00 Å"}, "shortest_distances_of_other_pairs_Å": {"Ba–Ta": 3.79}, "lowest_mixture_of_other_formulas": [{"formula": "TaF5", "space_group": "C2/m", "share_of_atoms": 0.667, "formation_energy_eV_per_atom": -3.468, "structure_is_from": "the Materials Project"}, {"formula": "BaF2", "space_group": "Fm-3m", "share_of_atoms": 0.333, "formation_energy_eV_per_atom": -4.183, "structure_is_from": "the Materials Project"}], "energy_above_that_mixture_meV_per_atom": -137}, "structure": {"cell": {"a": 4.991, "b": 7.509, "c": 7.006, "beta": 94.13}, "sites": [["Ba", "2e", 0.0342, 0.25, 0.3112], ["Ta", "2e", 0.4571, 0.25, 0.7823], ["F", "2e", 0.1585, 0.25, 0.9423], ["F", "2e", 0.5811, 0.25, 0.5185], ["F", "2e", 0.6251, 0.25, 0.0443], ["F", "4f", 0.1986, 0.0798, 0.6463], ["F", "4f", 0.332, 0.5363, 0.2107]], "relaxed_in": "r²SCAN", "before_relaxation": {"source": "a guess, made by putting other elements into another crystal's structure, and relaxing or resizing it with learned potentials", "space_group": "P2_1/m", "cell": {"a": 5.041, "b": 7.475, "c": 6.994, "beta": 94.23}, "sites": [["Ba", "2e", 0.0318, 0.25, 0.3098], ["Ta", "2e", 0.4553, 0.25, 0.7804], ["F", "2e", 0.1629, 0.25, 0.9444], ["F", "2e", 0.5731, 0.25, 0.5149], ["F", "2e", 0.6269, 0.25, 0.0414], ["F", "4f", 0.1957, 0.0793, 0.6469], ["F", "4f", 0.3356, 0.535, 0.2141]]}}, "notes_on_the_results": {"notes": ["Through its 10 F, Ba shares a face with 1 Ta, edges with 2 Ba, and corners with 2 Ba and 7 Ta. Through its 7 F, Ta shares a face with 1 Ba, and corners with 7 Ba.", "The crystal lies 7 meV per atom above another structure of this formula, one from the Materials Project in space group Pa-3. That structure has a formation energy of −3.851 eV per atom and 13.5 Å³ per atom, and is listed with 72 atoms in its primitive cell. On its own mesh of k-points, that structure's gap is 6.5 eV in r²SCAN. The Materials Project or the COD lists a sample in that space group.", "The relaxed crystal is itself among the listed phases, one built by analogy with a form of SrTaF₇.", "No moments survive from a start with parallel spins.", "The band gap is indirect, from Γ to the zone-boundary point k = (0, 0, 0.5). The least direct gap lies at a point near k = (0.04, 0.04, −0.35). Here k is in the reciprocal axes of the conventional cell."]}, "run_times": {"relaxation_and_ground_state": ["The learned potential PET-MAD, first guess at the structure, which DFT may not use (18 atoms): 20 s on 4 vCPUs (AMD EPYC).", "r²SCAN single point, 2 runs (18 atoms): 11 s (24 k-points) and 17 s (45 k-points, spin-polarised) on 4 vCPUs (AMD EPYC).", "r²SCAN single point (18 atoms, 160 k-points): 13 s on 16 vCPUs (AMD EPYC).", "r²SCAN relaxation (18 atoms, 45 k-points, 5 steps): 8 s on 16 vCPUs (AMD EPYC).", "r²SCAN single point with band energies (18 atoms, 45 k-points, bands at 104 k-points): 12 s on 16 vCPUs (AMD EPYC).", "r²SCAN single point with band energies, 2 runs (18 atoms, 45 k-points): 17 s (bands at 9 k-points) and 21 s (bands at 30 k-points) on 4 vCPUs (AMD EPYC).", "r²SCAN+SOC single point with band energies (18 atoms, 24 k-points, bands at 15 k-points): 14 s on 16 vCPUs (AMD EPYC).", "Together these used 18 vCPU-minutes."]}}